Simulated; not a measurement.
{"formula": "GaSb", "space_group": "F-43m", "property": "the volume at which its energy is least, and the bulk modulus", "method": {"name": "AFQMC on the volume, starting from the crystal as relaxed in r²SCAN+rVV10", "program": "Our DFT code; VASP 6.6.1", "by_quantity": ["bulk modulus: AFQMC, under hydrostatic pressure; in a supercell of 8 atoms, carried to the infinite crystal by the RPA", "volume: AFQMC; in a supercell of 8 atoms, carried to the infinite crystal by the RPA"], "in_general": "Auxiliary-field quantum Monte Carlo (AFQMC), without a constraint, in a supercell of up to 168 electrons, carried to the infinite crystal by Hartree–Fock and the random-phase approximation (RPA). It takes three volumes, without vibrations. For twelve simple crystals its volumes lay 0.9% above the measurements in Goldzak et al. (2022) on average, and r²SCAN's 1.2%. Its bulk moduli missed by 2% (at most 8%), and r²SCAN's by 3%. Our DFT code does the random walk, with harder atomic datasets than a ground state's, at their own cutoff. VASP gives Hartree–Fock and the RPA. Our own scripts choose the supercells, extrapolate in the basis and the k-mesh, and add the parts.", "caveats": ["Our DFT code calculated the energy by auxiliary-field quantum Monte Carlo (AFQMC) at 25.73, 28.43 and 31.42 Å³ per atom, in a supercell of 8 atoms at one k-point, with a basis made from PBEsol's orbitals. VASP carried it to the infinite crystal by the random-phase approximation (RPA) on Hartree–Fock orbitals.", "The errors are judged from the walk's noise, and from our tests on other crystals against measurements and in larger supercells."]}, "notes": ["Our DFT code calculated the energy by auxiliary-field quantum Monte Carlo (AFQMC) at 25.73, 28.43 and 31.42 Å³ per atom, in a supercell of 8 atoms at one k-point, with a basis made from PBEsol's orbitals. VASP carried it to the infinite crystal by the random-phase approximation (RPA) on Hartree–Fock orbitals.", "The errors are judged from the walk's noise, and from our tests on other crystals against measurements and in larger supercells. The curve's shape is r²SCAN+rVV10's: the volume takes only its slope from AFQMC, and the bulk modulus its curvature too."], "values": {"volume_by_AFQMC_in_Å³_per_atom": 28.02, "correction_by_AFQMC_to_the_volume_in_%": -1.4, "bulk_modulus_by_AFQMC_in_GPa": 70}, "structure": {"cell": {"a": 6.104}, "sites": [["Ga", "4a", 0, 0, 0], ["Sb", "4c", 0.25, 0.25, 0.25]], "relaxed_in": "r²SCAN+rVV10", "starting_structure": "a calculated one from the Materials Project"}, "notes_on_the_results": {"notes": ["Volume by AFQMC: 28.02 ± 0.30 Å³ per atom, with the atoms at rest, which is 1.4% smaller than r²SCAN+rVV10's 28.43. That makes a = 6.074 ± 0.022 Å.", "Bulk modulus by AFQMC: 70 ± 5 GPa, at that volume. On the same path r²SCAN+rVV10 gives 55 GPa, at its own volume.", "From the smallest volume to the largest, AFQMC's energy changes by 20 meV per atom, and r²SCAN+rVV10's by −9. Of AFQMC's, Hartree–Fock gives −155, the RPA's correlation 197 and the walk −22.", "Found in the same way, and set against r²SCAN+rVV10's, the volume with Hartree–Fock alone is over 5% larger, and with the RPA on Hartree–Fock orbitals it is about 3% smaller."], "on_the_method": {"uncertainty_of_the_calculation": {"bulk modulus": "5.0 GPa", "volume": "0.3 Å³ per atom"}}}, "run_times": {"this_calculation": ["Our DFT code, PBEsol ground state (2 atoms, 4×4×4 k-mesh): 3 s on 4 vCPUs (Intel Xeon).", "Our DFT code, r²SCAN+rVV10 relaxation in a fixed cell, 3 runs (2 atoms, 9×9×9 k-mesh, 1 step): 4 to 5 s each on 4 vCPUs (Intel Xeon), summing to 13 s.", "Our DFT code, free-projection AFQMC energy with its PBEsol orbitals, 3 runs (8 atoms, 1 k-point, 72 correlated electrons, 234 orbitals): from 15 min (statistical error of 0.8 meV per atom) to 38 min (statistical error of 1.0 meV per atom) on 32 vCPUs (Intel Xeon), summing to 69 min."]}}